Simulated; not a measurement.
{"formula": "Rb3K(SeO3)2", "space_group": "P-3m1", "property": "spin–orbit splittings at the band edges", "method": {"name": "r²SCAN with spin–orbit coupling", "program": "dft", "known_error": "In our tests on 11 semiconductors with no atom heavier than tellurium, r²SCAN's split-off energies were typically 5% under the measured ones (in Carrier and Wei, arXiv:cond-mat/0403409), while its gaps are usually too narrow, and its spin splittings have had only one test against measurement (Sakano et al., arXiv:1205.3005)."}, "notes": ["The bands, and so the gap, were made self-consistent with spin–orbit coupling, with no atom moved.", "The crystal has an inversion, which with time reversal keeps every level twofold, so no band's spins are split.", "The remaining notes are on the crystal's structure and ground state.", "The gap in r²SCAN is typically 20 to 30% too narrow, by our tests."], "values": {"r²SCAN_gap_without_the_coupling_eV": 4.71, "r²SCAN_gap_with_the_coupling_eV": 4.71, "valence_top_at": "A", "conduction_bottom_at": "K", "valence_spin_splitting_meV": 0, "valence_spin_splitting_coefficient_α_eV_Å": 0, "conduction_spin_splitting_meV": 0, "conduction_spin_splitting_coefficient_α_eV_Å": 0}, "structure": {"cell": {"a": 6.249, "c": 7.385}, "sites": [["Rb", "1a", 0, 0, 0], ["Rb", "2d", "1/3", "2/3", 0.3508], ["K", "1b", 0, 0, 0.5], ["Se", "2d", "1/3", "2/3", 0.8201], ["O", "6i", 0.1918, 0.8082, 0.7222]], "relaxed_in": "r²SCAN", "starting_structure": "a calculated one from the Open Quantum Materials Database"}, "ground_state": {"method": "r²SCAN", "program": "dft", "energy_above_hull_meV_per_atom": 0, "magnetic_order": "none"}, "notes_on_the_results": {"notes": ["Without the coupling, neither edge is a threefold level that lies clear of the other bands, so no split-off energy is given."]}, "run_times": {"this_property": ["r²SCAN+SOC single point with band energies (12 atoms, 36 k-points, with a search for the band edges over many further k-points): 13 s on 16 vCPUs (Intel Xeon)."]}}